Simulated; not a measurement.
{"formula": "FrNb(AsO4)2", "space_group": "C2/m", "property": "spin–orbit splittings at the band edges", "method": {"name": "r²SCAN with spin–orbit coupling", "program": "dft", "known_error": "In our tests on 11 semiconductors with no atom heavier than tellurium, r²SCAN's split-off energies were typically 5% under the measured ones (in Carrier and Wei, arXiv:cond-mat/0403409), while its gaps are usually too narrow, and its spin splittings have had only one test against measurement (Sakano et al., arXiv:1205.3005)."}, "notes": ["The bands, and so the gap, were made self-consistent with spin–orbit coupling, with no atom moved.", "The crystal has an inversion, which with time reversal keeps every level twofold, so no band's spins are split.", "Coordinates of k are in the reciprocal axes of the conventional cell.", "The remaining notes are on the crystal's structure and ground state.", "Nearly all the compounds of Fr from which the hull is built are copies of like elements' compounds, so a missing competing phase is likelier than usual.", "In a wide-gap oxide of Ti, V, Nb, Ta, Mo or W, the gap in r²SCAN is typically 0 to 15% below the measured edge of absorption, by our tests."], "values": {"r²SCAN_gap_without_the_coupling_eV": 3.12, "r²SCAN_gap_with_the_coupling_eV": 3.09, "valence_top_at": "zone-boundary point k = (1, 0, −0.5)", "conduction_bottom_at": "zone-boundary point k = (1, 0, 0)", "valence_spin_splitting_meV": 0, "valence_spin_splitting_coefficient_α_eV_Å": 0, "conduction_spin_splitting_meV": 0, "conduction_spin_splitting_coefficient_α_eV_Å": 0}, "structure": {"cell": {"a": 8.841, "b": 5.482, "c": 9.164, "beta": 94.56}, "sites": [["Fr", "2a", 0, 0, 0], ["Nb", "2c", 0, 0, 0.5], ["As", "4i", 0.3649, 0, 0.6886], ["O", "4i", 0.2168, 0, 0.5571], ["O", "4i", 0.3189, 0, 0.857], ["O", "8j", 0.0278, 0.2531, 0.3502]], "relaxed_in": "r²SCAN", "starting_structure": "a guess, made by putting other elements into another crystal's structure, with its cell estimated from like compounds, by learned potentials and a fit to DFT's volumes"}, "ground_state": {"method": "r²SCAN", "program": "dft", "energy_above_hull_meV_per_atom": 0, "magnetic_order": "none"}, "notes_on_the_results": {"notes": ["Without the coupling, neither edge is a threefold level that lies clear of the other bands, so no split-off energy is given."]}, "run_times": {"this_property": ["r²SCAN+SOC single point with band energies (12 atoms, 50 k-points, with a search for the band edges over many further k-points): 91 s on 16 vCPUs (AMD EPYC)."]}}